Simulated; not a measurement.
{"formula": "YF3", "space_group": "Cmcm", "property": "phonon spectrum", "method": {"name": "harmonic phonons by finite displacements in r²SCAN", "program": "The DFT code for the forces and phonopy 4.13 for the interpolation, with our own scripts for the force constants and sums", "known_error": "In our tests of r²SCAN on insulators without moments, the highest optical frequency at Γ, without any longitudinal shift, was typically 1.3% from the measured one (91 crystals) and the entropy at 298 K 1.2% (62), with nine in ten within about 6 and 4%, but one soft polar mode was 30% too low."}, "notes": ["The force constants are from frozen waves at 12 distinct wavevectors, on a superlattice that is at least 14 Å across.", "The LO–TO splitting is from Born charges and ε∞ found by perturbation theory with r²SCAN.", "The optical frequencies at Γ are without the shift of the longitudinal modes.", "The sums over the modes are given whether or not the crystal survives to each temperature, and leave out anharmonicity and thermal expansion.", "An instability between the calculated wavevectors could be missed, as could a weak one to a uniform strain.", "The Debye temperature is that of a Debye spectrum with the same mean frequency, and can lie far from the usual one, which rests on the sound waves.", "The dispersion's lines are in the reciprocal axes of the conventional cell, and run from Γ up to the wave that doubles the primitive cell. A point with * is interpolated, which is least sure for the lowest branches, and can make a real mode imaginary. At ζ = 0 the longitudinal modes have their shift for that direction.", "Wavevectors q are in the reciprocal axes of the conventional cell. After ≡ comes the shortest equivalent one.", "The remaining notes are on the crystal's structure and ground state.", "The gap of a halide in r²SCAN is typically 25 to 35% too narrow, by our tests."], "values": {"has_imaginary_modes": false, "highest_frequency_cm-1": 506, "optical_frequencies_at_gamma_cm-1": [90, 135, 192, 208, 230, 233, 246, 248, 265, 270, 284, 308, 311, 337, 375, 378, 380, 382, 401, 422, 466], "highest_longitudinal_frequency_at_gamma_cm-1": 506, "frequencies_at_zone_boundary_cm-1": {"q = (0, 0, 1/2)": [58, 58, 88, 88, 145, 145, 228, 228, 246, 246, 262, 262, 290, 290, 316, 316, 373, 373, 381, 381, 402, 402, 494, 494], "q = (1, 0, 0) ≡ (0, 1, 0)": [62, 95, 153, 164, 171, 185, 191, 233, 235, 236, 238, 274, 280, 288, 289, 296, 354, 372, 389, 393, 399, 413, 444, 485], "q = (1/2, 1/2, 0)": [115, 137, 160, 162, 176, 183, 204, 214, 220, 239, 243, 257, 279, 290, 295, 328, 352, 367, 380, 380, 386, 404, 453, 473], "q = (1, 0, 1/2) ≡ (0, 1, 1/2)": [122, 122, 159, 159, 166, 166, 209, 209, 231, 231, 270, 270, 274, 274, 295, 295, 375, 375, 387, 387, 391, 391, 477, 477], "q = (1/2, 1/2, 1/2)": [124, 124, 157, 157, 177, 177, 196, 196, 233, 233, 250, 250, 294, 294, 314, 314, 358, 358, 385, 385, 414, 414, 447, 447]}, "dispersion_cm-1": {"(ζ, 0, 0)": {"ζ = 0": [0, 0, 0, 90, 135, 192, 208, 230, 233, 248, 265, 270, 284, 302, 311, 337, 375, 378, 380, 382, 401, 422, 466, 494], "ζ = 1/4*": [72, 86, 104, 139, 170, 195, 199, 216, 226, 232, 245, 270, 284, 304, 319, 332, 333, 368, 383, 390, 395, 418, 468, 481], "ζ = 1/2": [131, 136, 161, 162, 176, 179, 204, 214, 236, 238, 243, 265, 270, 286, 304, 324, 326, 362, 371, 393, 394, 402, 466, 466], "ζ = 3/4*": [95, 155, 156, 157, 184, 184, 217, 235, 239, 247, 253, 253, 264, 264, 274, 313, 346, 352, 356, 400, 403, 422, 450, 477], "ζ = 1": [62, 95, 153, 164, 171, 185, 191, 233, 235, 236, 238, 274, 280, 288, 289, 296, 354, 372, 389, 393, 399, 413, 444, 485]}, "(0, ζ, 0)": {"ζ = 0": [0, 0, 0, 90, 135, 192, 208, 230, 246, 248, 265, 270, 284, 308, 311, 337, 346, 378, 380, 382, 401, 422, 460, 481], "ζ = 1/4*": [26, 33, 62, 114, 137, 175, 208, 243, 244, 246, 263, 266, 276, 304, 308, 339, 345, 377, 382, 383, 398, 421, 464, 478], "ζ = 1/2": [47, 63, 119, 143, 154, 157, 200, 239, 243, 253, 255, 260, 268, 297, 301, 333, 342, 376, 386, 387, 395, 420, 460, 480], "ζ = 3/4*": [58, 86, 150, 155, 164, 183, 185, 234, 240, 241, 242, 269, 272, 291, 293, 311, 349, 374, 388, 391, 396, 417, 449, 484], "ζ = 1": [62, 95, 153, 164, 171, 185, 191, 233, 235, 236, 238, 274, 280, 288, 289, 296, 354, 372, 389, 393, 399, 413, 444, 485]}, "(0, 0, ζ)": {"ζ = 0": [0, 0, 0, 90, 135, 192, 217, 233, 246, 248, 262, 265, 270, 284, 308, 337, 375, 378, 380, 382, 401, 422, 466, 506], "ζ = 1/8*": [16, 24, 41, 88, 131, 189, 218, 233, 246, 248, 262, 268, 269, 286, 307, 339, 364, 380, 382, 385, 399, 420, 469, 505], "ζ = 1/4*": [31, 47, 72, 89, 120, 181, 221, 232, 246, 248, 261, 267, 274, 293, 303, 342, 353, 380, 382, 392, 395, 414, 477, 503], "ζ = 3/8*": [45, 69, 69, 106, 117, 166, 224, 231, 246, 247, 261, 264, 282, 298, 304, 331, 360, 381, 382, 386, 397, 408, 486, 499], "ζ = 1/2": [58, 58, 88, 88, 145, 145, 228, 228, 246, 246, 262, 262, 290, 290, 316, 316, 373, 373, 381, 381, 402, 402, 494, 494]}}, "density_of_states": {"bin_width_cm-1": 40, "percent_of_modes": [0, 2, 5, 9, 10, 13, 15, 10, 8, 14, 6, 7, 2]}, "mean_frequency_cm-1": 278, "mean_frequency_by_element_cm-1": {"Y": 195, "F": 306}, "debye_temperature_of_the_mean_frequency_K": 533, "widest_gap_cm-1": 9, "branch_groups": [{"branches": 22, "range_cm-1": [0, 430], "kinetic_energy_percent": {"F": 74, "Y": 26}}, {"branches": 2, "range_cm-1": [439, 506], "kinetic_energy_percent": {"F": 91}}], "zero_point_energy_meV_per_atom": 51.7, "vibrational_free_energy_meV_per_atom": {"50 K": 52, "100 K": 50, "200 K": 40, "298 K": 22, "600 K": -74, "1000 K": -259}, "vibrational_entropy_J_per_K_mol_atoms": {"50 K": 0.9, "100 K": 4.6, "200 K": 14.1, "298 K": 21.9, "600 K": 37.9, "1000 K": 50.3}, "isochoric_heat_capacity_J_per_K_mol_atoms": {"50 K": 2.5, "100 K": 9.1, "200 K": 17.8, "298 K": 21.2, "600 K": 23.9, "1000 K": 24.6}, "isochoric_specific_heat_at_298_K_J_per_g_K": 0.582, "mean_on_site_force_constant_N_per_m": {"Y": 241, "F": 115}, "rms_displacement_along_one_axis_at_298_K_Å": {"Y": 0.068, "F": 0.088}, "rms_displacement_along_one_axis_at_0_K_Å": {"Y": 0.035, "F": 0.058}, "rms_displacement_by_axis_at_298_K_Å": {"Y": {"a": 0.061, "b": 0.076, "c": 0.065}, "F": {"a": 0.086, "b": 0.088, "c": 0.09}}}, "measured": ["Measured on YF3 (Pnma): heat capacity 95.2 J/(mol K).", "Measured on YF3 (Pnma): heat capacity 86.9 J/(mol K) (298 K).", "Measured on YF3 (orthorhombic, Pnma): heat capacity 22.759 cal/(mol K) (298 K).", "Measured on YF3 (Pnma): highest zone-centre phonon 514 cm⁻¹ (295 K, polarized Raman).", "Measured on YF3 (Pnma): standard entropy 88.72 J/(mol K), or 22.18 J/(K·mol of atoms) (298.15 K, calorimetric value).", "Measured on YF3 (Pnma): standard entropy 88.7 J/(mol K) (298 K).", "Measured on YF3 (Pnma): standard entropy 88.72 J/(mol K) (298.15 K, calorimetric value)."], "structure": {"cell": {"a": 3.588, "b": 7.747, "c": 6.886}, "sites": [["Y", "4c", 0, 0.2511, 0.25], ["F", "4c", 0, 0.5506, 0.25], ["F", "8f", 0, 0.1565, 0.5663]], "relaxed_in": "r²SCAN", "starting_structure": "a calculated one from the Open Quantum Materials Database"}, "ground_state": {"method": "r²SCAN", "program": "dft", "energy_above_hull_meV_per_atom": 27, "magnetic_order": "none"}, "notes_on_the_results": {"notes": ["The zone's boundary is listed only where a wave doubles the cell. The softest mode there has 72% of its kinetic energy on Y and 28% on F, and moves the atoms mostly along b. Y moves furthest.", "The remaining notes are on the crystal's structure and ground state.", "The crystal lies 27 meV per atom above another structure of this formula, a measured one (COD 4124705) in space group Pnma."]}, "run_times": {"this_property": ["r²SCAN single point, 34 runs: from 6 s (8 atoms, 128 k-points) to 21 s (16 atoms, 64 k-points) on 4 vCPUs (AMD EPYC), summing to 8.4 min.", "r²SCAN single point, 39 runs (32 atoms, 32 k-points): 7 to 15 s each on 16 vCPUs, summing to 8.1 min.", "r²SCAN DFPT permittivity and Born charges with their ground state (8 atoms, 120 k-points, further k-points of its own for the field's response): 9 s on 4 vCPUs (AMD EPYC).", "phonopy, phonon spectrum and thermal properties from given force constants (8 atoms): 3 s on 4 vCPUs (Intel Xeon).", "phonopy, phonon density of states from given force constants (8 atoms): 2 s on 4 vCPUs (Intel Xeon).", "phonopy, phonon dispersion from given force constants (8 atoms): 1 s on 4 vCPUs (Intel Xeon).", "Together these used 2.7 vCPU-hours."]}}